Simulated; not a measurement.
{"formula": "Ra2OIF", "space_group": "C2/m", "property": "refractive index and optical absorption", "method": {"name": "r²SCAN+rVV10 by independent particles, moved to HSE06's gap, without excitons, local fields, phonons or spin–orbit coupling", "program": "dft", "known_error": "In our tests on 54 crystals with direct gaps over 1.2 eV, it missed the refractive index measured below the gap by 3% on average, while Abbe numbers were about a quarter too high, and absorption near the edge was often only half the measured."}, "notes": ["If p, d or f levels of I form a band edge, spin–orbit coupling mixes them, which can brighten a weak or forbidden transition, though not one that parity forbids, and can shrink the spread between polarisations.", "The onsets share the error of HSE06's gap. In our tests on 150 semiconductors to which it gave 1 to 4 eV, HSE06 missed the measured gap by 0.3 eV on average, and was up to about 1 eV too narrow in ionic ones.", "The remaining notes are on the crystal's structure and ground state.", "Nearly all the compounds of Ra from which the hull is built are copies of like elements' compounds, so a missing competing phase is likelier than usual.", "The gap in r²SCAN+rVV10 is typically 20 to 30% too narrow, by our tests."], "caution": "Some of these results are doubtful; see the notes after them.", "structure": {"cell": {"a": 14.601, "b": 4.456, "c": 10.944, "beta": 120.28}, "sites": [["Ra", "4i", 0.0377, 0, 0.3064], ["Ra", "4i", 0.3478, 0, 0.9384], ["O", "4i", 0.4668, 0, 0.8229], ["I", "4i", 0.33, 0, 0.3643], ["F", "4i", 0.1528, 0, 0.9293]], "relaxed_in": "r²SCAN+rVV10", "starting_structure": "a guess, made by putting other elements into another crystal's structure, with its cell estimated from like compounds, by learned potentials and a fit to DFT's volumes"}, "values": {"refractive_index_at_long_wavelengths": 1.84, "electronic_permittivity": 3.39, "refractive_index_at_589_nm": 1.88, "refractive_index_at_589_nm_by_polarisation": {"at 16° from a": 1.86, "at 46° from c": 1.89, "along b": 1.89}, "birefringence_at_long_wavelengths": 0.032, "birefringence_at_589_nm": 0.038, "abbe_number": 30, "onset_of_direct_absorption_at_1_per_μm_eV": 4.23, "onset_above_band_gap_eV": 0.46, "onset_of_direct_absorption_at_10_per_μm_eV": 5.35, "direct_absorption_at_589_nm_per_μm": 0, "efficiency_of_an_ideal_solar_cell_0.5_μm_thick_by_direct_absorption_percent": 0.0}, "ground_state": {"method": "r²SCAN+rVV10", "program": "dft", "energy_above_hull_meV_per_atom": 0, "magnetic_order": "none"}, "notes_on_the_results": {"notes": ["Every transition is moved up by 0.89 eV, which makes the least direct gap 3.97 eV, as in HSE06. The band gap in HSE06 is 3.77 eV, and without phonons nothing is absorbed between the two.", "The transition across r²SCAN+rVV10's least direct gap, at Γ, is forbidden or nearly so: its Kane energy 2|p|²/m is under 0.01 eV. The first transition at that point whose mean Kane energy is 1 eV or more lies 0.25 eV higher.", "Some polarisation reaches 1 per μm at 4.12 eV, and at 4.47 eV all of them do, a spread of 0.35 eV. The first polarisation lies nearly perpendicular to the bc plane and the last at 19° from c, 77° apart.", "Up to 11 eV, the mean ε₂, smoothed by 0.1 eV, has peaks of 5.4 at 7.6 eV and 4.9 at 8.9 eV.", "Spin–orbit coupling, which is left out, narrows the least direct gap by 0.06 eV, and may move the onsets by as much."]}, "run_times": {"this_property": ["HSE06 single point with band energies (10 atoms, 30 k-points, bands at 4 k-points): 25 s on 32 vCPUs (Intel Xeon).", "r²SCAN+rVV10 single point with independent-particle optics, 2 runs (10 atoms, 81 k-points): 1.8 min (1 k-point for the optics, 43 empty bands) and 28 min (74 empty bands, k·p interpolation between the k-points) on 4 vCPUs (Intel Xeon).", "Together these used 2.2 vCPU-hours."]}}